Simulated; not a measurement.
{"formula": "PdSO3", "space_group": "P2_1/m", "property": "band gap", "method": {"name": "HSE06, without phonons or spin–orbit coupling, but for the values that name the coupling", "program": "dft", "known_error": "We have no test on such crystals, and in our tests on nine compounds of Pd, Pt or Ir without moments, none an oxide, fluoride or chloride, HSE06 missed the measured gap by 0.3 eV on average, either way."}, "notes": ["HSE06's band edges were sought on its k-mesh, at points where the ground state's bands lie at or near their edges, and where its own levels pointed to a narrower gap. So a place that symmetry doesn't fix is usually taken from those bands, and is only rough.", "Coordinates of k are in the reciprocal axes of the conventional cell."], "caution": "The crystal's structure or ground state is in some doubt; see the notes after the results.", "structure": {"cell": {"a": 5, "b": 6.343, "c": 5.042, "beta": 119.34}, "sites": [["Pd", "2e", 0.157, 0.25, 0.3517], ["S", "2e", 1.0114, 0.25, 0.6906], ["O", "2e", 0.2816, 0.25, 1.001], ["O", "4f", 0.1983, 0.5679, 0.3555]], "relaxed_in": "r²SCAN+rVV10", "starting_structure": "a calculated one from the Alexandria database"}, "values": {"band_gap_eV": 2.37, "gap_type": "indirect", "valence_top_at": "near k = (0.5, 0.44, −0.5)", "conduction_bottom_at": "zone-boundary point k = (0, 0, 0.5)", "least_direct_gap_eV": 2.7, "least_direct_gap_at": "zone-boundary point k = (0.5, 0, −0.5)", "band_gap_with_spin_orbit_eV": 2.37}, "ground_state": {"method": "r²SCAN+rVV10", "program": "dft", "energy_above_hull_meV_per_atom": 53, "band_gap_eV": 1.07, "magnetic_order": "none"}, "notes_on_the_results": {"notes": ["Spin–orbit coupling doesn't change the gap in r²SCAN on this structure, and so is taken not to change HSE06's.", "The remaining notes are on the crystal's structure and ground state.", "Learned potentials relaxed some other structures of this formula and put them higher, and DFT didn't calculate them, so one may still be lower."]}, "run_times": {"this_property": ["HSE06 single point with band energies (10 atoms, 135 k-points, bands at 8 k-points): 25 s on 16 vCPUs (AMD EPYC).", "r²SCAN single point, 2 runs (10 atoms): 9 s (60 k-points) and 13 s (288 k-points) on 4 vCPUs (AMD EPYC).", "r²SCAN single point with band energies, 3 runs (10 atoms, 60 k-points): from 7 s (bands at 10 k-points) to 13 s (bands at 121 k-points) on 4 vCPUs (AMD EPYC), summing to 30 s.", "r²SCAN+SOC single point with band energies (10 atoms, 60 k-points, with a search for the band edges over many further k-points): 13 s on 16 vCPUs (AMD EPYC).", "Together these used 14 vCPU-minutes.", "Of these, the runs added for a study of the band edges with spin–orbit coupling (methods run: r²SCAN, r²SCAN+SOC) used 6.9 vCPU-minutes.", "A calculation may also rest on runs that weren't added for it."]}}